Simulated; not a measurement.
{"fragment": "CH3NHC", "formula": "C2H4N", "face": "CoSi₂(111)", "about": "Part of a network of reactions for the thermal atomic layer deposition of CoSi2 on itself. The slab was cut from the crystal at rev-vdW-DF2's lattice (a = 5.349 Å), and is 10.7 Å thick, with its lowest 50% of atoms held and Si outermost. In rev-vdW-DF2 it had the lowest surface energy of 18 endings of 9 low-index faces that aren't polar, each in its smallest cell, at chemical potentials midway between those of the film's equilibria with its two neighbouring solids. In rev-vdW-DF2's tests of this slab with Cl, CO and an adatom, a finer k-mesh than the energies' moved an energy of adsorption by up to 0.02 eV (1.6%), a wider cell (where the site was the same) by 0.01 eV (1.2%), and more held layers by 0.09 eV (7.5%), where the percentages are of those energies' mean size.", "method": "Plane-wave PAW DFT. rev-vdW-DF2 made the structures and vibrations, from starts that learned potentials proposed, and r²SCAN+rVV10, optB88-vdW and RPBE are single points on those structures. optB88-vdW is close kin to rev-vdW-DF2, so their agreement shows little, and RPBE has no dispersion, so it binds large fragments too weakly. A star marks what is adsorbed. Each fragment is alone in its cell on a clean face, where a film that grows is crowded and rough. Energies are electronic, with no zero-point energy unless they say so. The slab is Co36Si72, with its lowest 54 atoms held, in a cell of 1.12 nm² by 27.5 Å, with a dipole correction. Its k-mesh is 2×2 shifted for structures and 3×3 shifted for energies, which are extrapolated from a Gaussian smearing of 0.2 eV. Each energy had a search for lower electronic states. rev-vdW-DF2's also tested for a magnet, and the other methods have spin only where it found one. Free molecules and solids were relaxed in rev-vdW-DF2 too, in cells and meshes of their own, and each method has one cutoff for them and the slab. Atoms count as bonded within 1.22 times the sum of their covalent radii plus 0.1 Å, and hollows of different stacking aren't told apart. Wavenumbers are with the slab held still, so by the reduced mass the stretch of a bond to one of its atoms is too low, by up to about half where that atom is much the lighter.", "search": "The learned potential PET-MAD relaxed 112 starts, which were made by docking it at random sites. It then tried 64 changes to the lowest. Another learned potential relaxed 144 more starts. DFT relaxed 2 of the proposed structures.", "known_errors": ["Against 9 binding energies of H, O and small molecules on Ru, Rh and Ir, derived from measurements, the mean absolute error was 0.33 eV (29% of the mean size) in rev-vdW-DF2, 0.49 (43%) in r²SCAN+rVV10, 0.33 (29%) in optB88-vdW and 0.29 (25%) in RPBE. In rev-vdW-DF2, all of them were too strong. RPBE's error is mostly that of NH₃ and two alkanes, which it binds too weakly or not at all. In rev-vdW-DF2, 7 differences between them of over 0.2 eV (0.61 on average) were 25% off, and 100% had the right sign. So rev-vdW-DF2 missed our pass mark (0.2 eV and 25%, with differences under 50% off and 85% right in sign). Trends between faces are barely tested. No measured case had a halogen, a precursor or a large ligand, or was on Mo or a compound.", "A random 75 early fragments were searched again, about three times as hard and from another seed. In rev-vdW-DF2 that found a state over 0.1 eV lower (3% of a mean formation energy) in 6 of them, by at most 0.8 eV. The larger ones among them had had about 50 to 65 starts on PET-MAD, where later ones have 112."], "formation_energy_eV": {"reaction": "2 CH4(g) + NH3(g) → CH3NHC* + 3.5 H2(g)", "rev-vdW-DF2": 2.29, "r²SCAN+rVV10": 2.45, "optB88-vdW": 2.29, "RPBE": 3.15, "range": "0.86 eV, 34% of their mean size (0.16 eV without RPBE)", "signs": "agree"}, "in_rev-vdW-DF2": {"bonded": "C to 1 Co and 1 Si", "bonds_to_the_slab_Å": {"C1–Co(s)": [1.84], "C1–Si(s)": [1.86]}, "own_bonds_Å": {"C1–N2": 1.31, "N2–H3": 1.02, "N2–C4": 1.46, "C4–H5": 1.1, "C4–H6": 1.1, "C4–H7": 1.1}, "bader_charge_e": -0.57, "bader_charges_e": {"C1": -0.26, "N2": -1.14, "H3": 0.39, "C4": 0.32, "H5": 0.03, "H6": 0.06, "H7": 0.03}, "work_function_eV": {"clean": 5.15, "with_it": 4.01}, "d_band_centre_of_the_bonded_atoms_when_clean_eV": -1.26, "largest_move_of_a_slab_atom_Å": 0.2, "wavenumbers_cm-1": "44 79 113 182 287 418 421 620 655 970 1090 1107 1364 1403 1423 1431 1535 2945 3011 3046 3387", "poses_and_their_eV_above_it_on_the_structures_mesh": [["C to 1 Co and 1 Si", 0.0], ["C to 1 Co and 1 Si", 0.02]], "structure_Å": "C1 0.00 0.00 1.16; N2 0.21 0.13 2.44; H3 -0.48 -0.27 3.09; C4 1.35 0.80 3.07; H5 1.01 1.65 3.66; H6 2.03 1.15 2.28; H7 1.89 0.09 3.72; Co(s) 0.72 0.41 -0.48; Si(s) -1.32 -0.77 0.10"}, "run_times": ["a search for a fragment's poses with the learned potential PET-MAD (115 atoms): 538 s on 16 vCPUs (AMD EPYC).", "relaxations with a learned potential, and not DFT (115 atoms): 28 s on one shared H100.", "rev-vdW-DF2 relaxation of a slab, 3 runs (108 to 115 atoms): 32 to 424 s each on 16 vCPUs (AMD EPYC, Intel Xeon).", "rev-vdW-DF2 single point on a slab, with a search for lower electronic states, 3 runs (108 to 115 atoms): 19 to 303 s each on 16 vCPUs (AMD EPYC).", "r²SCAN+rVV10 single point on a slab, with a search for lower electronic states, 2 runs (108 to 115 atoms): 115 to 643 s each on 16 vCPUs (AMD EPYC, Intel Xeon).", "optB88-vdW single point on a slab, with a search for lower electronic states, 2 runs (108 to 115 atoms): 45 s each on 16 vCPUs (AMD EPYC).", "RPBE single point on a slab, with a search for lower electronic states, 2 runs (108 to 115 atoms): 34 to 109 s each on 16 vCPUs (AMD EPYC, Intel Xeon).", "rev-vdW-DF2 force constants of an adsorbate by finite differences in the DFT code, 2 runs (115 atoms): 283 to 354 s each on 16 vCPUs (AMD EPYC)."]}